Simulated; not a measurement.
{"formula": "V4Pt5Zn", "space_group": "P4/mmm", "property": "altermagnetism and spin splitting", "method": {"name": "r²SCAN", "program": "dft", "known_error": "Its classing of a given order agreed with a second analysis for all 137 antiferromagnets in our tests, so it is as sure as the calculated order and structure."}, "notes": ["In the calculated order, spins are opposed in all of the V1–V1 pairs at 2.73 Å and in all of the V2–V2 pairs at 2.73 Å. An element's sites are numbered as they come in the structure. The real crystal's pattern can be another.", "The values leave out spin–orbit coupling."], "caution": "The crystal's structure or ground state is in some doubt; see the notes after the results.", "values": {"is_altermagnet": false, "largest_spin_moment_within_a_sphere_μB": 1.18}, "structure": {"cell": {"a": 2.732, "c": 19.054}, "sites": [["V", "2g", 0, 0, 0.1012], ["V", "2g", 0, 0, 0.3032], ["Pt", "1c", 0.5, 0.5, 0], ["Pt", "2h", 0.5, 0.5, 0.202], ["Pt", "2h", 0.5, 0.5, 0.4009], ["Zn", "1b", 0, 0, 0.5]], "relaxed_in": "r²SCAN", "starting_structure": "a calculated one from the Alexandria database"}, "ground_state": {"method": "r²SCAN", "program": "dft", "energy_above_hull_meV_per_atom": 30, "magnetic_order": "antiferromagnetic"}, "notes_on_the_results": {"notes": ["It isn't an altermagnet, since a translation takes one spin's atoms to the other's, which makes the two spins' bands the same at every k-point. None of the orders that were searched is one.", "The remaining notes are on the crystal's structure and ground state.", "Only some starts reach its moments, and DFT often gives such a metal moments that the real one lacks, so this one's may not be real."]}}